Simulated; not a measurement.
{"series": "The ions of ZrClₙ(NH2), in the gas", "what_changes": "the number of Cl ligands, n", "about": "These values are gathered from the members' own records, and the series may have further members that aren't given here. A pair of members is compared in the methods that have both. The methods disagree on it if two put it in opposite orders, each by more than any stated margin, and it's otherwise too close to tell if one is within that margin. Signs are counted likewise. A percentage is null where the mean size is within the margin. Agreement between methods doesn't show that they're right.", "quantities": [{"quantity": "the vertical ionisation energy, in eV", "methods_and_checks": ["Single points in PySCF, in a triple-zeta basis with diffuse functions (quadruple zeta for CCSD(T)), on ωB97X-D3(BJ) structures, with a shared spin–orbit shift and, unless the value is vertical, zero-point energy. A member may never have been made. The check that follows covers only the members that are marked as within it. On 24 measured vertical ionisation energies of transition metals' compounds (d⁰ and d¹⁰ halides and oxides, metallocenes and two carbonyls), ωB97M-V is off by a mean of 0.22 eV (2.3%), which passes the limit of 5% that was set beforehand, as do its trends."], "members": [{"member": "Zr(NH2)", "note": "The methods disagree on the spin of Zr(NH2): the quartet is lower in PBE0-D3(BJ) and r²SCAN-D4, by up to 0.06 eV. The relaxed Zr(NH2) is taken as the doublet in every method. In the reference determinant of B2GP-PLYP-D3(BJ), Zr(NH2) is a mixture of spins (⟨S²⟩ is 0.93, against 0.75 for a pure doublet), which makes B2GP-PLYP-D3(BJ) less sure.", "ωB97M-V": 6.08, "PBE0-D3(BJ)": 5.91, "r²SCAN-D4": 5.89, "B2GP-PLYP-D3(BJ)": 6.02, "CCSD(T)": 6.24}, {"member": "ZrCl(NH2)", "note": "The singlet of ZrCl(NH2) lies too close to its triplet to be sure of its spin.", "ωB97M-V": 6.68, "PBE0-D3(BJ)": 6.81, "r²SCAN-D4": 6.85, "B2GP-PLYP-D3(BJ)": 6.77, "CCSD(T)": 6.83}, {"member": "ZrCl2(NH2)", "ωB97M-V": 7.29, "PBE0-D3(BJ)": 7.28, "r²SCAN-D4": 7.24, "B2GP-PLYP-D3(BJ)": 7.25, "CCSD(T)": 7.29}, {"member": "ZrCl3(NH2)", "ωB97M-V": 10.49, "PBE0-D3(BJ)": 10.22, "r²SCAN-D4": 10.02, "B2GP-PLYP-D3(BJ)": 10.43, "CCSD(T)": 10.51}], "agreement": {"margin": 0.05, "all methods": {"on_each_member's_sign": {"agree": 4, "disagree": 0}, "on_each_pair's_order": {"agree": 6, "disagree": 0}}, "PBE0-D3(BJ) against ωB97M-V": {"on_each_member's_sign": {"agree": 4, "disagree": 0}, "on_each_pair's_order": {"agree": 6, "disagree": 0}, "mean_difference": -0.08, "mean_absolute_difference_as_percent_of_the_mean_size": 1.9, "mean_absolute_difference_in_changes_between_members_as_percent_of_their_mean_size": 9.8}, "r²SCAN-D4 against ωB97M-V": {"on_each_member's_sign": {"agree": 4, "disagree": 0}, "on_each_pair's_order": {"agree": 6, "disagree": 0}, "mean_difference": -0.135, "mean_absolute_difference_as_percent_of_the_mean_size": 2.9, "mean_absolute_difference_in_changes_between_members_as_percent_of_their_mean_size": 14.9}, "B2GP-PLYP-D3(BJ) against ωB97M-V": {"on_each_member's_sign": {"agree": 4, "disagree": 0}, "on_each_pair's_order": {"agree": 6, "disagree": 0}, "mean_difference": -0.0175, "mean_absolute_difference_as_percent_of_the_mean_size": 0.8, "mean_absolute_difference_in_changes_between_members_as_percent_of_their_mean_size": 3.4}, "CCSD(T) against ωB97M-V": {"on_each_member's_sign": {"agree": 4, "disagree": 0}, "on_each_pair's_order": {"agree": 6, "disagree": 0}, "mean_difference": 0.0825, "mean_absolute_difference_as_percent_of_the_mean_size": 1.1, "mean_absolute_difference_in_changes_between_members_as_percent_of_their_mean_size": 4.4}}}, {"quantity": "the adiabatic ionisation energy, in eV", "methods_and_checks": ["Single points in PySCF, in a triple-zeta basis with diffuse functions (quadruple zeta for CCSD(T)), on ωB97X-D3(BJ) structures, with a shared spin–orbit shift and, unless the value is vertical, zero-point energy. A member may never have been made. Each ion has the lowest form that any start reached. Other isomers weren't searched for, and may lie lower. The check that follows covers only the members that are marked as within it. On 23 measured adiabatic ionisation energies of transition metals' compounds (small oxides, carbonyls, Cp compounds and three monofluorides), ωB97M-V is off by a mean of 0.22 eV (2.9%), which passes the limit of 5% that was set beforehand, as do its trends."], "members": [{"member": "Zr(NH2)", "note": "The methods disagree on the spin of Zr(NH2): the quartet is lower in PBE0-D3(BJ) and r²SCAN-D4, by up to 0.06 eV. The relaxed Zr(NH2) is taken as the doublet in every method. In the reference determinant of B2GP-PLYP-D3(BJ), Zr(NH2) is a mixture of spins (⟨S²⟩ is 0.93, against 0.75 for a pure doublet), which makes B2GP-PLYP-D3(BJ) less sure.", "ωB97M-V": 6.07, "PBE0-D3(BJ)": 5.89, "r²SCAN-D4": 5.88, "B2GP-PLYP-D3(BJ)": 6.01, "CCSD(T)": 6.23}, {"member": "ZrCl(NH2)", "note": "The singlet of ZrCl(NH2) lies too close to its triplet to be sure of its spin.", "ωB97M-V": 6.5, "PBE0-D3(BJ)": 6.54, "r²SCAN-D4": 6.53, "B2GP-PLYP-D3(BJ)": 6.54, "CCSD(T)": 6.57}, {"member": "ZrCl2(NH2)", "ωB97M-V": 7.15, "PBE0-D3(BJ)": 7.11, "r²SCAN-D4": 7.09, "B2GP-PLYP-D3(BJ)": 7.11, "CCSD(T)": 7.17}, {"member": "ZrCl3(NH2)", "ωB97M-V": 9.77, "PBE0-D3(BJ)": 9.63, "r²SCAN-D4": 9.55, "B2GP-PLYP-D3(BJ)": 9.72, "CCSD(T)": 9.79}], "agreement": {"margin": 0.05, "all methods": {"on_each_member's_sign": {"agree": 4, "disagree": 0}, "on_each_pair's_order": {"agree": 6, "disagree": 0}}, "PBE0-D3(BJ) against ωB97M-V": {"on_each_member's_sign": {"agree": 4, "disagree": 0}, "on_each_pair's_order": {"agree": 6, "disagree": 0}, "mean_difference": -0.08, "mean_absolute_difference_as_percent_of_the_mean_size": 1.4, "mean_absolute_difference_in_changes_between_members_as_percent_of_their_mean_size": 6.5}, "r²SCAN-D4 against ωB97M-V": {"on_each_member's_sign": {"agree": 4, "disagree": 0}, "on_each_pair's_order": {"agree": 6, "disagree": 0}, "mean_difference": -0.11, "mean_absolute_difference_as_percent_of_the_mean_size": 1.7, "mean_absolute_difference_in_changes_between_members_as_percent_of_their_mean_size": 7.5}, "B2GP-PLYP-D3(BJ) against ωB97M-V": {"on_each_member's_sign": {"agree": 4, "disagree": 0}, "on_each_pair's_order": {"agree": 6, "disagree": 0}, "mean_difference": -0.0275, "mean_absolute_difference_as_percent_of_the_mean_size": 0.6, "mean_absolute_difference_in_changes_between_members_as_percent_of_their_mean_size": 2.6}, "CCSD(T) against ωB97M-V": {"on_each_member's_sign": {"agree": 4, "disagree": 0}, "on_each_pair's_order": {"agree": 6, "disagree": 0}, "mean_difference": 0.0675, "mean_absolute_difference_as_percent_of_the_mean_size": 0.9, "mean_absolute_difference_in_changes_between_members_as_percent_of_their_mean_size": 4.0}}}, {"quantity": "the adiabatic electron affinity, in eV", "methods_and_checks": ["Single points in PySCF, in a triple-zeta basis with diffuse functions (quadruple zeta for CCSD(T)), on ωB97X-D3(BJ) structures, with a shared spin–orbit shift and, unless the value is vertical, zero-point energy. A member may never have been made. Each ion has the lowest form that any start reached. Other isomers weren't searched for, and may lie lower. The check that follows covers only the members that are marked as within it. On 36 measured adiabatic electron affinities of transition metals' compounds (mostly oxides and carbonyls, with only two halides), ωB97M-V is off by a mean of 0.20 eV (9.8%), which passes the limit of 12% that was set beforehand, as do its trends."], "members": [{"member": "Zr(NH2)", "note": "The methods disagree on the spin of Zr(NH2): the quartet is lower in PBE0-D3(BJ) and r²SCAN-D4, by up to 0.06 eV. The relaxed Zr(NH2) is taken as the doublet in every method. In the reference determinant of B2GP-PLYP-D3(BJ), Zr(NH2) is a mixture of spins (⟨S²⟩ is 0.93, against 0.75 for a pure doublet), which makes B2GP-PLYP-D3(BJ) less sure. Its own record has more doubts.", "ωB97M-V": 0.43, "PBE0-D3(BJ)": 0.58, "r²SCAN-D4": 0.58, "B2GP-PLYP-D3(BJ)": 0.4, "CCSD(T)": 0.45}, {"member": "ZrCl(NH2)", "note": "The singlet of ZrCl(NH2) lies too close to its triplet to be sure of its spin.", "ωB97M-V": 1.03, "PBE0-D3(BJ)": 0.81, "r²SCAN-D4": 0.71, "B2GP-PLYP-D3(BJ)": 0.97, "CCSD(T)": 1.13}, {"member": "ZrCl2(NH2)", "ωB97M-V": 0.92, "PBE0-D3(BJ)": 0.75, "r²SCAN-D4": 0.8, "B2GP-PLYP-D3(BJ)": 0.91, "CCSD(T)": 1.02}, {"member": "ZrCl3(NH2)", "ωB97M-V": 1.1, "PBE0-D3(BJ)": 1.02, "r²SCAN-D4": 0.97, "B2GP-PLYP-D3(BJ)": 0.96, "CCSD(T)": 1.01}], "agreement": {"margin": 0.05, "all methods": {"on_each_member's_sign": {"agree": 4, "disagree": 0}, "on_each_pair's_order": {"agree": 3, "disagree": 2, "too_close_to_tell": 1}}, "PBE0-D3(BJ) against ωB97M-V": {"on_each_member's_sign": {"agree": 4, "disagree": 0}, "on_each_pair's_order": {"agree": 6, "disagree": 0}, "mean_difference": -0.08, "mean_absolute_difference_as_percent_of_the_mean_size": 17.8, "mean_absolute_difference_in_changes_between_members_as_percent_of_their_mean_size": 56.6}, "r²SCAN-D4 against ωB97M-V": {"on_each_member's_sign": {"agree": 4, "disagree": 0}, "on_each_pair's_order": {"agree": 5, "disagree": 1}, "mean_difference": -0.105, "mean_absolute_difference_as_percent_of_the_mean_size": 20.7, "mean_absolute_difference_in_changes_between_members_as_percent_of_their_mean_size": 67.0}, "B2GP-PLYP-D3(BJ) against ωB97M-V": {"on_each_member's_sign": {"agree": 4, "disagree": 0}, "on_each_pair's_order": {"agree": 4, "disagree": 0, "too_close_to_tell": 2}, "mean_difference": -0.06, "mean_absolute_difference_as_percent_of_the_mean_size": 6.9, "mean_absolute_difference_in_changes_between_members_as_percent_of_their_mean_size": 19.8}, "CCSD(T) against ωB97M-V": {"on_each_member's_sign": {"agree": 4, "disagree": 0}, "on_each_pair's_order": {"agree": 4, "disagree": 1, "too_close_to_tell": 1}, "mean_difference": 0.0325, "mean_absolute_difference_as_percent_of_the_mean_size": 8.9, "mean_absolute_difference_in_changes_between_members_as_percent_of_their_mean_size": 30.7}}}, {"quantity": "the peak of the total cross section for ionisation by electrons, in Å²", "methods_and_checks": ["The binary-encounter-Bethe (BEB) model, on PySCF's Hartree–Fock orbitals with its threshold moved to DFT's ionisation energy, or on G₀W₀'s levels from ωB97X-D3(BJ). Both have core potentials beyond Ne. On 1 measured peak cross section of a transition metal's compound, BEB on Hartree–Fock's levels is off by 0.30 Å² (2.0%), but that is too few to judge."], "members": [{"member": "Zr(NH2)", "note": "The methods disagree on the spin of Zr(NH2): the quartet is lower in PBE0-D3(BJ) and r²SCAN-D4, by up to 0.06 eV. The relaxed Zr(NH2) is taken as the doublet in every method. In the reference determinant of B2GP-PLYP-D3(BJ), Zr(NH2) is a mixture of spins (⟨S²⟩ is 0.93, against 0.75 for a pure doublet), which makes B2GP-PLYP-D3(BJ) less sure.", "BEB on Hartree–Fock's levels": 9.0, "BEB on G₀W₀'s levels": 10.4}, {"member": "ZrCl(NH2)", "note": "The singlet of ZrCl(NH2) lies too close to its triplet to be sure of its spin.", "BEB on Hartree–Fock's levels": 11.0, "BEB on G₀W₀'s levels": 12.5}, {"member": "ZrCl2(NH2)", "BEB on Hartree–Fock's levels": 13.0, "BEB on G₀W₀'s levels": 14.7}, {"member": "ZrCl3(NH2)", "BEB on Hartree–Fock's levels": 15.1, "BEB on G₀W₀'s levels": 17.2}], "agreement": {"BEB on G₀W₀'s levels against BEB on Hartree–Fock's levels": {"on_each_member's_sign": {"agree": 4, "disagree": 0}, "on_each_pair's_order": {"agree": 6, "disagree": 0}, "mean_difference": 1.67, "mean_absolute_difference_as_percent_of_the_mean_size": 13.9, "mean_absolute_difference_in_changes_between_members_as_percent_of_their_mean_size": 11.3}}}, {"quantity": "the mean static electronic polarisability, in Å³", "methods_and_checks": ["ωB97M-V without its VV10 term, in PySCF, with all electrons in x2c-TZVPPall and diffuse functions. The polarisability is the electronic part alone, from the dipole in small static fields. The check that follows covers only the members that are marked as within it. On 16 measured polarisabilities (of hydrides, halides, three metallocenes and OsO4), ωB97M-V is off by a mean of 0.31 Å³ (3.6%), which passes the limit of 6% that was set beforehand, as do its trends."], "members": [{"member": "Zr(NH2)", "note": "The methods disagree on the spin of Zr(NH2): the quartet is lower in PBE0-D3(BJ) and r²SCAN-D4, by up to 0.06 eV. The relaxed Zr(NH2) is taken as the doublet in every method. In the reference determinant of B2GP-PLYP-D3(BJ), Zr(NH2) is a mixture of spins (⟨S²⟩ is 0.93, against 0.75 for a pure doublet), which makes B2GP-PLYP-D3(BJ) less sure.", "ωB97M-V": 18.6}, {"member": "ZrCl(NH2)", "note": "The singlet of ZrCl(NH2) lies too close to its triplet to be sure of its spin.", "ωB97M-V": 14.7}, {"member": "ZrCl2(NH2)", "ωB97M-V": 12.5}, {"member": "ZrCl3(NH2)", "ωB97M-V": 13.7}]}]}